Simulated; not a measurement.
{"formula": "ZnSnP2", "space_group": "I-42d", "property": "cell", "units": {"volume": "Å³ per atom", "a": "Å", "c": "Å"}, "notes": ["A calculated cell leaves out zero-point and thermal expansion, unless its method names them.", "The starting structure is a calculated one from the Materials Project, with 8 atoms in the primitive cell.", "A method without structure_from relaxed the crystal itself. Its time sums all of its runs on this crystal, with any search of magnetic orders. A method with structure_from starts from that ground state, whose runs its time leaves out, and so does one with relaxed_again_from, which then relaxes the crystal by its own method. Runs on elements and free atoms, which many crystals share, are mostly left out too. Machines differ, so like runs' times can differ severalfold. K-points are counted before symmetry."], "calculated": {"the local density approximation": [{"method": "LDA", "program": "our DFT code", "values": {"volume": 21.69, "a": 5.571, "c": 11.183}, "vCPU_hours": 0.064, "longest_run": "Our DFT code, LDA single point with band energies (8 atoms, 147 k-points, bands at 90 k-points): 13 s on 4 vCPUs (AMD EPYC)"}], "GGAs": [{"method": "AM05", "program": "VASP 6.6.1", "values": {"volume": 22.36, "a": 5.629, "c": 11.293}}, {"method": "BLYP", "program": "our DFT code", "values": {"volume": 24.63, "a": 5.815, "c": 11.657}, "vCPU_hours": 0.11, "longest_run": "Our DFT code, BLYP relaxation (8 atoms, 5×5×5 k-mesh, 6 steps): 35 s on 4 vCPUs (Intel Xeon)"}, {"method": "PBE", "program": "our DFT code", "values": {"volume": 23.23, "a": 5.702, "c": 11.433}, "vCPU_hours": 0.062, "longest_run": "Our DFT code, PBE relaxation (8 atoms, 5×5×5 k-mesh, 5 steps): 17 s on 4 vCPUs (AMD EPYC)"}, {"method": "PBEsol", "program": "our DFT code", "values": {"volume": 22.28, "a": 5.621, "c": 11.281}, "vCPU_hours": 0.066, "longest_run": "Our DFT code, PBEsol single point with band energies (8 atoms, 147 k-points, bands at 70 k-points): 22 s on 4 vCPUs (Intel Xeon)"}, {"method": "revPBE", "program": "our DFT code", "values": {"volume": 23.74, "a": 5.744, "c": 11.509}, "vCPU_hours": 0.061, "longest_run": "Our DFT code, revPBE relaxation (8 atoms, 5×5×5 k-mesh, 5 steps): 16 s on 4 vCPUs (AMD EPYC)"}, {"method": "RPBE", "program": "our DFT code", "values": {"volume": 23.93, "a": 5.761, "c": 11.538}, "vCPU_hours": 0.063, "longest_run": "Our DFT code, RPBE relaxation (8 atoms, 5×5×5 k-mesh, 5 steps): 15 s on 4 vCPUs (AMD EPYC)"}, {"method": "PBEsol, at 300 K with vibrations, on the crystal relaxed again in that", "program": "Our DFT code; the learned potential PET-OMAD; the learned potential PET-MAD; the learned potential PET-OMat", "relaxed_again_from": "r²SCAN", "calculation": "quasi-harmonic phonons", "notes": ["Learned potentials only chose its wavevectors and screened its stability."], "values": {"volume": 22.44}, "details": {"volume": "and 22.28 without them"}, "vCPU_hours": 23, "longest_run": "Our DFT code, PBEsol single point (32 atoms, 96 k-points): 90 s on 16 vCPUs (Intel Xeon)"}], "GGAs with dispersion forces": [{"method": "BEEF-vdW", "program": "VASP 6.6.1", "values": {"volume": 23.53, "a": 5.727, "c": 11.476}}, {"method": "optB86b-vdW", "program": "VASP 6.6.1", "values": {"volume": 22.78, "a": 5.663, "c": 11.364}}, {"method": "optB88-vdW", "program": "VASP 6.6.1", "values": {"volume": 23.18, "a": 5.697, "c": 11.429}}, {"method": "PBE+D3", "program": "our DFT code", "values": {"volume": 22.37, "a": 5.63, "c": 11.293}, "vCPU_hours": 0.066, "longest_run": "Our DFT code, PBE+D3 relaxation (8 atoms, 5×5×5 k-mesh, 4 steps): 21 s on 4 vCPUs (Intel Xeon)"}, {"method": "rev-vdW-DF2", "program": "VASP 6.6.1", "values": {"volume": 22.87, "a": 5.671, "c": 11.379}}, {"method": "revPBE+D3", "program": "our DFT code", "values": {"volume": 22.0, "a": 5.598, "c": 11.234}, "vCPU_hours": 0.078, "longest_run": "Our DFT code, revPBE+D3 relaxation (8 atoms, 5×5×5 k-mesh, 5 steps): 26 s on 4 vCPUs (Intel Xeon)"}, {"method": "rVV10", "program": "VASP 6.6.1", "values": {"volume": 23.52, "a": 5.724, "c": 11.486}}, {"method": "vdW-DF-cx", "program": "VASP 6.6.1", "values": {"volume": 22.47, "a": 5.637, "c": 11.314}}, {"method": "vdW-DF2", "program": "VASP 6.6.1", "values": {"volume": 25.1, "a": 5.851, "c": 11.733}}, {"method": "vdW-DF3-opt2", "program": "VASP 6.6.1", "values": {"volume": 22.76, "a": 5.661, "c": 11.362}}], "meta-GGAs": [{"method": "LAK", "program": "VASP 6.6.1", "values": {"volume": 23.59, "a": 5.733, "c": 11.483}}, {"method": "MS2", "program": "VASP 6.6.1", "values": {"volume": 22.74, "a": 5.66, "c": 11.36}}, {"method": "OFR2", "program": "VASP 6.6.1", "values": {"volume": 22.34, "a": 5.626, "c": 11.289}}, {"method": "r²SCAN", "program": "our DFT code", "values": {"volume": 22.6, "a": 5.651, "c": 11.324}, "vCPU_hours": 0.1, "longest_run": "Our DFT code, r²SCAN single point (8 atoms, 75 k-points, spin-polarised): 30 s on 4 vCPUs (Intel Xeon)"}, {"method": "r²SCAN", "program": "VASP 6.6.1", "values": {"volume": 22.59, "a": 5.65, "c": 11.323}}, {"method": "r²SCAN+D3", "program": "our DFT code", "values": {"volume": 22.26, "a": 5.623, "c": 11.263}, "vCPU_hours": 0.092, "longest_run": "Our DFT code, r²SCAN+D3 single point (8 atoms, 75 k-points, spin-polarised): 27 s on 4 vCPUs (Intel Xeon)"}, {"method": "r²SCAN+D4", "program": "our DFT code", "values": {"volume": 22.35, "a": 5.631, "c": 11.28}, "vCPU_hours": 0.096, "longest_run": "Our DFT code, r²SCAN+D4 relaxation (8 atoms, 75 k-points, 4 steps): 26 s on 4 vCPUs (Intel Xeon)"}, {"method": "r²SCAN+rVV10", "program": "our DFT code", "values": {"volume": 22.36, "a": 5.631, "c": 11.283}, "vCPU_hours": 0.18, "longest_run": "Our DFT code, r²SCAN+rVV10 relaxation (8 atoms, 75 k-points, 4 steps): 55 s on 4 vCPUs (Intel Xeon)"}, {"method": "SCAN", "program": "VASP 6.6.1", "values": {"volume": 22.42, "a": 5.636, "c": 11.296}}, {"method": "r²SCAN, at 300 K with vibrations", "program": "Our DFT code; the learned potential PET-OMAD; the learned potential PET-MAD; the learned potential PET-OMat", "structure_from": "r²SCAN", "calculation": "quasi-harmonic phonons", "notes": ["Learned potentials only chose its wavevectors and screened its stability."], "values": {"volume": 22.77}, "details": {"volume": "and 22.60 without them"}, "vCPU_hours": 23, "longest_run": "Our DFT code, r²SCAN single point (32 atoms, 40 k-points): 1.7 min on 16 vCPUs (Intel Xeon)"}], "hybrid functionals": [{"method": "B3LYP", "program": "our DFT code", "values": {"volume": 23.78, "a": 5.752, "c": 11.5}, "vCPU_hours": 0.87, "longest_run": "Our DFT code, B3LYP relaxation (8 atoms, 32 k-points, 5 steps): 2.0 min on 16 vCPUs (Intel Xeon)"}, {"method": "HSE06", "program": "our DFT code", "values": {"volume": 22.78, "a": 5.67, "c": 11.339}, "vCPU_hours": 0.49, "longest_run": "Our DFT code, HSE06 relaxation (8 atoms, 32 k-points, 4 steps): 40 s on 16 vCPUs (AMD EPYC)"}, {"method": "HSE06+D3", "program": "our DFT code", "values": {"volume": 21.91, "a": 5.595, "c": 11.2}, "vCPU_hours": 0.78, "longest_run": "Our DFT code, HSE06+D3 relaxation (8 atoms, 32 k-points, 4 steps): 72 s on 16 vCPUs (AMD EPYC)"}, {"method": "HSEsol", "program": "our DFT code", "values": {"volume": 22.17, "a": 5.618, "c": 11.243}, "vCPU_hours": 0.45, "longest_run": "Our DFT code, HSEsol relaxation (8 atoms, 32 k-points, 4 steps): 43 s on 16 vCPUs (AMD EPYC)"}, {"method": "PBE0", "program": "our DFT code", "values": {"volume": 22.71, "a": 5.663, "c": 11.328}, "vCPU_hours": 0.62, "longest_run": "Our DFT code, PBE0 single point with band energies (8 atoms, 75 k-points, bands at 3 k-points): 62 s on 16 vCPUs (Intel Xeon)"}, {"method": "r²SCAN0", "program": "our DFT code", "values": {"volume": 22.42, "a": 5.639, "c": 11.28}, "vCPU_hours": 0.64, "longest_run": "Our DFT code, r²SCAN0 relaxation (8 atoms, 32 k-points, 4 steps): 91 s on 16 vCPUs (AMD EPYC)"}, {"method": "r²SCANh", "program": "our DFT code", "values": {"volume": 22.52, "a": 5.645, "c": 11.305}, "vCPU_hours": 0.55, "longest_run": "Our DFT code, r²SCANh relaxation (8 atoms, 32 k-points, 4 steps): 77 s on 16 vCPUs (Intel Xeon)"}], "quantum Monte Carlo and coupled clusters": [{"method": "AFQMC", "program": "Our DFT code; VASP 6.6.1", "structure_from": "r²SCAN", "calculation": "AFQMC on the volume", "qualified_as": {"volume": "in a supercell of 8 atoms, carried to the infinite crystal by the RPA"}, "uncertainty_of_the_calculation": {"volume": 0.24}, "notes": ["Our DFT code calculated the energy by auxiliary-field quantum Monte Carlo (AFQMC) at 20.45, 22.60 and 24.97 Å³ per atom, in a supercell of 8 atoms at one k-point, with a basis made from PBEsol's orbitals. VASP carried it to the infinite crystal by the random-phase approximation (RPA) on Hartree–Fock orbitals. The cell's shape changes as it does under a slight pressure in r²SCAN. At each volume, r²SCAN relaxed the atoms."], "values": {"volume": 22.45}}]}, "without_a_value": [{"methods": ["revTPSS in VASP"], "why": "Our set-up doesn't run it."}, {"methods": ["r²SCAN-L in VASP"], "why": "Our set-up doesn't run it."}]}